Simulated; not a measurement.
{"formula": "YPd2Al", "space_group": "R-3m", "property": "orbital make-up of the electronic states", "method": {"name": "r²SCAN, with Löwdin's projections of the states", "program": "our DFT code", "known_error": "In our tests on 61 crystals, our DFT code and VASP agreed within 0.05 eV on a centre and 1 point on a share nine times in ten, but another choice of orbitals often changes a share by 10 to 60% of itself, and typically moves a centre by 0.1 eV, or by 0.3 for an early metal's d and 0.7 for a metal's p."}, "notes": ["Our DFT code projects the states on free atoms' orbitals, made orthogonal by Löwdin's method, and our own script averages over energy, so counts and shares are approximate.", "A shell's centre is the mean energy of the middle 80% of its filled states, over all its element's atoms, and its marks are the means around their 10% and 90% points. Its count includes its share of the bonds, so a formally empty shell has one too.", "Energies are from the Fermi level, and states are counted down to −12 eV, or −17 for Y 4d and Al 3p. A shell may have gaps between its marks, so its centre is a mean and needn't be a level. Weight in a distant band can pull a mark far out, and the centre too.", "Densities of states are of both spins, and are converged to about 5%, except beside narrow peaks and in dips. Those at the Fermi level are averaged over about 0.1 eV, so beside a steep edge they take in its tail.", "The rest of the states lies in shells that aren't named, such as most elements' outer s, or in no orbital, as between the atoms. Most metals' empty p shells aren't projected on, so their neighbours' counts and shares take in part of that weight.", "The d shell of Y is wide enough to take in part of the neighbours' states, so its weight in the filled states and at the Fermi level can be too high."], "caution": "The crystal's structure or ground state is in some doubt; see the notes after the results.", "structure": {"cell": {"a": 4.38, "c": 13.603}, "sites": [["Y", "3a", 0, 0, 0], ["Pd", "6c", 0, 0, 0.2139], ["Al", "3b", 0, 0, 0.5]], "relaxed_in": "r²SCAN", "starting_structure": "a calculated one from the Alexandria database"}, "values": {"filled_shells": {"Y 4d": {"electrons_per_atom": 1.9, "centre_eV": -2.59, "lower_mark_eV": -5.6, "upper_mark_eV": -0.3}, "Pd 4d": {"electrons_per_atom": 9.3, "centre_eV": -3.54, "lower_mark_eV": -4.9, "upper_mark_eV": -2.3}, "Al 3p": {"electrons_per_atom": 2.2, "centre_eV": -3.0, "lower_mark_eV": -5.2, "upper_mark_eV": -0.4}}, "states_at_the_fermi_level_per_eV_per_atom": 0.5, "mean_states_per_eV_per_atom_in_ranges_from_the_fermi_level": {"−1.5 to 0 eV": 0.41, "−0.3 to 0 eV": 0.44, "0 to 0.3 eV": 0.52, "0 to 1.5 eV": 0.52}, "shares_at_the_fermi_level_percent": {"Al 3p": 33, "Y 4d": 31, "Pd 4d": 18, "the rest": 18}, "states_at_the_fermi_level_per_eV_per_atom_of_its_element": {"Y 4d": 0.61, "Pd 4d": 0.18, "Al 3p": 0.67}}, "ground_state": {"method": "r²SCAN", "program": "our DFT code", "energy_above_hull_meV_per_atom": 43, "magnetic_order": "none"}, "notes_on_the_results": {"notes": ["Within 1.5 eV of the Fermi level the density of states, per eV and atom and averaged over about 0.1 eV, is highest (0.64) at +1.20 eV. Within 1.5 eV of the Fermi level it is lowest (0.29) at −1.15 eV.", "The remaining notes are on the crystal's structure and ground state.", "The crystal lies 43 meV per atom above another structure of this formula, one from the Materials Project in space group P6_3/mmc."]}, "run_times": {"this_property": ["Our DFT code, r²SCAN single point with density of states (4 atoms, 10×10×10 k-mesh, 18×18×18 k-mesh for the density of states): 23 s on 4 vCPUs (Intel Xeon)."]}}